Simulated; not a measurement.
{"conductor": "IrAl (CsCl type)", "space_group": "Pm-3m (221)", "shape": "a free-standing (110) film", "atoms_in_the_bare_cut's_repeat": "Al5Ir5", "cover_on_the_upper_face": "O", "nominal_thickness_nm_at_r²SCAN's_lattice": 1.06, "series": ["The (110) films of IrAl (CsCl type), with O on the upper face", "Covers on the 1.06 nm (110) film of IrAl (CsCl type)"], "about": "The ballistic conductance counts the channels that are open along the current, with the atoms at rest. It's the most that this perfect periodic structure could pass, with ideal contacts, and isn't a resistivity: a real line conducts far less once it's longer than a mean free path, and roughness can scatter its surface's states most.", "method": "Plane-wave PAW DFT in VASP, in r²SCAN, PBEsol, RPBE and PBEsol+SOC, at 450 eV, with the datasets O, Al and Ir, about 13 Å of vacuum and no dipole correction. The structure is r²SCAN's, and in PBEsol and RPBE it's scaled evenly to that method's own bulk volume, without being relaxed again. PBEsol+SOC adds spin–orbit coupling to PBEsol's converged potential, without further self-consistency. The self-consistent run, which gives the work function, has a Gaussian smearing of 0.06 eV, and k-points that span 60 Å or more. In its fixed potential we took the bands and their slopes at 471 k-points in r²SCAN, on a mesh that is 2 times as fine near the Fermi level. Our own script then continued each level linearly across its cell of that mesh, found the chemical potential at 300 K, and averaged the number of open channels over the electrons' energies. The bulk's values are calculated likewise, along the same direction. The nominal thickness is that of a layer that holds the conductor's atoms at the bulk's mean volume for an atom. The adsorption energy is over the bare film and half of a molecule of O2, at 0 K and with no zero-point energy, so a negative one binds. 1 fΩ m² is 10⁻¹⁵ Ω m², and one quantum is 77.5 µS.", "structure_found_by": "It's a flat cut through the crystal. It keeps r²SCAN's bulk lattice along its plane, in the shortest repeat. PBEsol relaxed all its atoms, both as cut and from a shaken start with no symmetry. The shaken one ended no lower, to within 5 meV, so r²SCAN then relaxed the other. Longer repeats and other packings weren't searched, so it needn't be the lowest form, and a real film might reconstruct or break up. One O atom in each repeat was then set on the upper face at 6 places in turn, and the whole film was shaken and relaxed in PBEsol. Those ended up to 2.79 eV apart, and r²SCAN relaxed the lowest, in any symmetry that it nearly had and that cost it no energy. Other coverages, other orders and starts beneath the face weren't tried. The cover has one atom in each repeat of the bare film, or 7.9 per nm². It's perfectly ordered, so it changes the bands but scatters nothing. Its atoms lie 3.0 Å apart, in rows that are 4.2 Å apart and run at 0° to [001] and 90° to [1-10]. r²SCAN's relaxation has 0.1 eV of smearing, and k-points that span 40 Å or more. With those it also tried a start with parallel moments and one with mixed signs. No moment of 0.1 μB stayed that lowers the cell by 3 meV, so the final runs start with no spin.", "tests": "Our sums gave free electrons' exact conductance within 1% in one, two and three dimensions, but they can miscount at a node or a small gap, usually upwards, unless the mesh there is very fine. Several metals' bulk conductances are within about 1% of those that a second code, our DFT code, gave by another method, and CoSi's and CuAl2's within 3%. A finer mesh moved most tested bulks' by at most about 1%. In seven films, of Cu, Ru, Mo, NiAl, MoP, CoSi and NbAs, a cutoff of 600 eV, 5 Å more vacuum, denser k-points or a finer mesh for the bands moved r²SCAN's conductance by at most 1.1%, its excess energy by 0.4% and its work function by 0.03 eV (0.7%). ", "lab_check": "The conductance hasn't been checked against measurements. The work functions missed our check, on 24 clean faces of ten elements, in films of 1.5 nm or more, against Derry, Kern and Worth's recommended values (as arXiv:1902.07811 quotes them). On average r²SCAN's were 0.28 eV (5.9%) off, PBEsol's 0.20 eV (4.2%) and RPBE's 0.41 eV (8.7%), mostly too low, where our mark was 5%. Their changes between faces were 38 to 43% off, against a mark of 35%, though about 89% had the right sign.", "results": {"r²SCAN": {"ballistic_conductance_along": {"[001]": {"in_quanta_of_2e2_over_h_per_nm_of_width": 10.1, "per_area_of_the_cross_section_per_fOhm_m2": 0.736, "the_bulk's_per_fOhm_m2": 0.322, "over_the_bulk's": 2.28, "over_the_bare_film's": 0.931, "quanta_with_the_chemical_potential_shifted_by_eV": {"-0.2": 9.94, "-0.1": 10.1, "+0.1": 9.86, "+0.2": 9.63}, "conductivity_over_the_bulk's_if_all_states_had_one_lifetime": 2.37}, "[1-10]": {"in_quanta_of_2e2_over_h_per_nm_of_width": 3.97, "per_area_of_the_cross_section_per_fOhm_m2": 0.291, "the_bulk's_per_fOhm_m2": 0.306, "over_the_bulk's": 0.95, "over_the_bare_film's": 0.55, "quanta_with_the_chemical_potential_shifted_by_eV": {"-0.2": 3.93, "-0.1": 4.03, "+0.1": 3.85, "+0.2": 3.75}, "conductivity_over_the_bulk's_if_all_states_had_one_lifetime": 0.664}}, "density_of_states_at_the_chemical_potential_per_eV_and_atom_of_the_conductor": 0.258, "the_bulk's_density_of_states": 0.181, "mean_of_the_two_faces'_work_functions_eV": 5.48, "adsorption_energy_eV_per_atom": -3.1}, "PBEsol": {"lengths_scaled_by": 0.9989, "ballistic_conductance_along": {"[001]": {"in_quanta_of_2e2_over_h_per_nm_of_width": 10.2, "per_area_of_the_cross_section_per_fOhm_m2": 0.747, "the_bulk's_per_fOhm_m2": 0.343, "over_the_bulk's": 2.18, "over_the_bare_film's": 0.932, "quanta_with_the_chemical_potential_shifted_by_eV": {"-0.2": 10.1, "-0.1": 10.2, "+0.1": 9.96, "+0.2": 9.7}, "conductivity_over_the_bulk's_if_all_states_had_one_lifetime": 2.22}, "[1-10]": {"in_quanta_of_2e2_over_h_per_nm_of_width": 4.0, "per_area_of_the_cross_section_per_fOhm_m2": 0.293, "the_bulk's_per_fOhm_m2": 0.321, "over_the_bulk's": 0.913, "over_the_bare_film's": 0.535, "quanta_with_the_chemical_potential_shifted_by_eV": {"-0.2": 3.95, "-0.1": 4.07, "+0.1": 3.9, "+0.2": 3.82}, "conductivity_over_the_bulk's_if_all_states_had_one_lifetime": 0.606}}, "density_of_states_at_the_chemical_potential_per_eV_and_atom_of_the_conductor": 0.277, "the_bulk's_density_of_states": 0.194, "mean_of_the_two_faces'_work_functions_eV": 5.48, "adsorption_energy_eV_per_atom": -3.0}, "RPBE": {"lengths_scaled_by": 1.0122, "ballistic_conductance_along": {"[001]": {"in_quanta_of_2e2_over_h_per_nm_of_width": 10.1, "per_area_of_the_cross_section_per_fOhm_m2": 0.727, "the_bulk's_per_fOhm_m2": 0.345, "over_the_bulk's": 2.11, "over_the_bare_film's": 0.936, "quanta_with_the_chemical_potential_shifted_by_eV": {"-0.2": 9.88, "-0.1": 10.0, "+0.1": 9.83, "+0.2": 9.52}, "conductivity_over_the_bulk's_if_all_states_had_one_lifetime": 2.08}, "[1-10]": {"in_quanta_of_2e2_over_h_per_nm_of_width": 4.03, "per_area_of_the_cross_section_per_fOhm_m2": 0.291, "the_bulk's_per_fOhm_m2": 0.321, "over_the_bulk's": 0.907, "over_the_bare_film's": 0.552, "quanta_with_the_chemical_potential_shifted_by_eV": {"-0.2": 3.9, "-0.1": 4.01, "+0.1": 3.92, "+0.2": 3.84}, "conductivity_over_the_bulk's_if_all_states_had_one_lifetime": 0.588}}, "density_of_states_at_the_chemical_potential_per_eV_and_atom_of_the_conductor": 0.295, "the_bulk's_density_of_states": 0.21, "mean_of_the_two_faces'_work_functions_eV": 5.28, "adsorption_energy_eV_per_atom": -2.62}, "PBEsol+SOC": {"lengths_scaled_by": 0.9989, "ballistic_conductance_along": {"[001]": {"in_quanta_of_2e2_over_h_per_nm_of_width": 9.94, "per_area_of_the_cross_section_per_fOhm_m2": 0.728, "the_bulk's_per_fOhm_m2": 0.326, "over_the_bulk's": 2.23, "over_the_bare_film's": 0.977, "quanta_with_the_chemical_potential_shifted_by_eV": {"-0.2": 9.8, "-0.1": 9.85, "+0.1": 9.76, "+0.2": 9.43}, "conductivity_over_the_bulk's_if_all_states_had_one_lifetime": 2.29}, "[1-10]": {"in_quanta_of_2e2_over_h_per_nm_of_width": 3.82, "per_area_of_the_cross_section_per_fOhm_m2": 0.28, "the_bulk's_per_fOhm_m2": 0.307, "over_the_bulk's": 0.913, "over_the_bare_film's": 0.735, "quanta_with_the_chemical_potential_shifted_by_eV": {"-0.2": 3.97, "-0.1": 3.99, "+0.1": 3.65, "+0.2": 3.63}, "conductivity_over_the_bulk's_if_all_states_had_one_lifetime": 0.678}}, "density_of_states_at_the_chemical_potential_per_eV_and_atom_of_the_conductor": 0.288, "the_bulk's_density_of_states": 0.198}}, "agreement_on_the_conductance_per_area": {"[001]": {"range_across_methods_as_percent_of_their_mean": 3, "it_is": "above the bulk's in every method"}, "[1-10]": {"range_across_methods_as_percent_of_their_mean": 5, "it_is": "below the bulk's in every method"}}, "inside_the_film": {"about": "In r²SCAN. The shares of the conductance along [001] weigh each state by its projections on the atoms' spheres, which favour d orbitals.", "layers": 5, "spacings_of_the_top_layers_in_the_bulk_and_here_A": [[2.117, 2.22], [2.117, 2.086], [2.117, 2.116]], "the_cover": {"atoms_per_nm2": 7.9, "height_over_the_conductor's_highest_atom_A": 0.84, "bonds_within_1.25_times_its_shortest_A": {"Al": [1.8, 1.8], "Ir": [2.17]}, "percent_of_the_conductance": 4.7}, "percent_of_the_conductance_by_layer_from_the_top": [["AlIr", 26.1], ["AlIr", 18.2], ["AlIr", 11.7], ["AlIr", 15.7], ["AlIr", 23.6]]}, "structure_in_r²SCAN": {"repeat_A": [[2.994, 0.0, 0.0], [0.0, 4.2342, 0.0]], "currents'_directions": {"[001]": [1.0, 0.0, 0.0], "[1-10]": [0.0, 1.0, 0.0]}, "atoms_A": [["Al", 1.636, 2.123, 7.445], ["Ir", 0.139, 0.001, 7.64], ["Al", 1.636, 0.02, 9.63], ["Ir", 0.139, 2.137, 9.725], ["Al", 1.636, 2.146, 11.816], ["Ir", 0.139, 0.034, 11.772], ["Al", 1.636, 0.027, 13.868], ["Ir", 0.139, 2.175, 13.891], ["Al", 1.636, 2.253, 16.381], ["Ir", 0.139, 0.079, 15.817], ["O", 0.139, 1.732, 17.225]]}, "run_times": ["r²SCAN relaxation of a bulk crystal, in VASP, 2 runs (2 atoms): 14 to 30 s each on 16 vCPUs (AMD EPYC, Intel Xeon).", "r²SCAN bands of a bulk crystal, in VASP (2 atoms): 259 s on 16 vCPUs (AMD EPYC).", "PBEsol relaxation of a bulk crystal, in VASP, 2 runs (2 atoms): 6 to 9 s each on 16 vCPUs (AMD EPYC, Intel Xeon).", "PBEsol bands of a bulk crystal, in VASP (2 atoms): 107 s on 16 vCPUs (AMD EPYC).", "RPBE relaxation of a bulk crystal, in VASP, 2 runs (2 atoms): 5 to 11 s each on 16 vCPUs (Intel Xeon).", "RPBE bands of a bulk crystal, in VASP (2 atoms): 81 s on 16 vCPUs (AMD EPYC).", "PBEsol bands with spin–orbit coupling of a bulk crystal, in VASP (2 atoms): 202 s on 16 vCPUs (Intel Xeon).", "PBEsol relaxation of a film, in VASP, 9 runs (10 to 11 atoms): 60 to 2,069 s each on 16 vCPUs (AMD EPYC, Intel Xeon).", "r²SCAN relaxation of a film, in VASP, 2 runs (10 to 11 atoms): 339 to 723 s each on 16 vCPUs (AMD EPYC).", "r²SCAN single point of a film, in VASP, 5 runs (10 to 11 atoms): 181 to 623 s each on 16 vCPUs (AMD EPYC, Intel Xeon).", "r²SCAN bands of a film, in VASP, 2 runs (10 to 11 atoms): 1,462 to 1,533 s each on 16 vCPUs (AMD EPYC).", "r²SCAN single point of a bulk crystal, in VASP (2 atoms): 103 s on 16 vCPUs (AMD EPYC).", "PBEsol bands of a film, in VASP, 2 runs (10 to 11 atoms): 1,150 to 1,521 s each on 16 vCPUs (Intel Xeon).", "PBEsol single point of a bulk crystal, in VASP (2 atoms): 40 s on 16 vCPUs (AMD EPYC).", "RPBE bands of a film, in VASP, 2 runs (10 to 11 atoms): 768 to 1,027 s each on 16 vCPUs (Intel Xeon).", "RPBE single point of a bulk crystal, in VASP (2 atoms): 69 s on 16 vCPUs (AMD EPYC).", "PBEsol bands with spin–orbit coupling of a film, in VASP, 2 runs (10 to 11 atoms): 1,855 to 3,490 s each on 16 vCPUs (AMD EPYC).", "r²SCAN relaxation of a molecule, in VASP, 2 runs (2 atoms): 24 to 63 s each on 16 vCPUs (AMD EPYC).", "r²SCAN single point of a molecule, in VASP (2 atoms): 34 s on 16 vCPUs (AMD EPYC).", "PBEsol single point of a film, in VASP (10 atoms): 114 s on 16 vCPUs (AMD EPYC).", "PBEsol relaxation of a molecule, in VASP, 2 runs (2 atoms): 14 to 30 s each on 16 vCPUs (AMD EPYC).", "PBEsol single point of a molecule, in VASP (2 atoms): 14 s on 16 vCPUs (AMD EPYC).", "RPBE single point of a film, in VASP (10 atoms): 101 s on 16 vCPUs (Intel Xeon).", "RPBE relaxation of a molecule, in VASP, 2 runs (2 atoms): 17 to 28 s each on 16 vCPUs (AMD EPYC).", "RPBE single point of a molecule, in VASP (2 atoms): 13 s on 16 vCPUs (AMD EPYC)."]}